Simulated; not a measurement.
{"formula": "La3TiP5", "space_group": "P6_3/mcm", "property": "Seebeck coefficient against doping and temperature", "of": {"carriers": "electrons"}, "method": {"name": "Boltzmann equation at a constant relaxation time, on HSE06's bands with spin–orbit coupling, as our own script fitted them to its levels and r²SCAN's", "program": "The DFT code and BoltzTraP2 26.3.1", "known_error": "In our tests on five undoped semimetals at 300 K, it had the wrong sign in two, and missed the measured coefficients by 8 to 79 μV/K, while it gave another, Fe₂VAl, a false gap of about 1 eV. In later tests with the DFT code on ScAs and WSi₂, whose bands overlap by over 1 eV, it had the right signs, and missed their small coefficients by up to 7 μV/K. Our only test on a doped crystal whose bands overlap by over 0.1 eV in r²SCAN was Cu₃SbSe₄, which is really a semiconductor, and there it missed measured coefficients by up to 370 μV/K."}, "notes": ["Each mass is that of one parabolic band with as many electrons and the same conductivity or Seebeck coefficient. Those are of the electrons alone, and count the undoped crystal's own among them. The Seebeck mass is null where no such band was found.", "The values without an axis are for grains of all orientations side by side.", "While one sign of carrier conducts, the coefficient depends on how the relaxation time changes with energy, and not on its length. The second set of values has scattering in proportion to the density of states, which in doped crystals missed measurements by more, nearly always falling short, and sometimes had the wrong sign. Among undoped semimetals it had the measured sign in CoSi, NbP, NbAs, TaAs and ScAs, but on r²SCAN's bands not in Fe₂VAl.", "Doping only moves the Fermi level in the static crystal's bands, which is crude at 10²¹ per cm³. Phonon drag and polarons are left out, and whether the crystal can be so doped or so heated isn't calculated."], "caution": "Some of these results are doubtful; see the notes after them.", "structure": {"cell": {"a": 8.792, "c": 5.79}, "sites": [["La", "6g", 0.3802, 0, 0.25], ["Ti", "2b", 0, 0, 0], ["P", "4d", "1/3", "2/3", 0], ["P", "6g", 0.7629, 0, 0.25]], "relaxed_in": "r²SCAN", "starting_structure": "a calculated one from the Open Quantum Materials Database"}, "values": {"net_doping_per_cm3": [1e+18, 1e+19, 1e+20, 1e+21], "seebeck_coefficient_microvolt_per_K": {"300 K": [6, 6, 7, 15], "600 K": [12, 12, 13, 21], "900 K": [19, 19, 19, 26]}, "seebeck_coefficient_with_scattering_by_density_of_states_microvolt_per_K": {"300 K": [-5, -4, -3, 10], "600 K": [0, 0, 1, 19], "900 K": [9, 9, 10, 24]}, "seebeck_coefficient_by_axis_microvolt_per_K": {"a": {"300 K": [19, 19, 20, 39], "600 K": [39, 39, 41, 62], "900 K": [53, 53, 55, 72]}, "c": {"300 K": [3, 3, 5, 11], "600 K": [6, 6, 7, 14], "900 K": [11, 11, 12, 18]}}, "conductivity_over_relaxation_time_1e18_per_ohm_m_s": {"300 K": [270, 270, 270, 230], "600 K": [260, 260, 260, 230], "900 K": [260, 260, 260, 230]}, "conductivity_over_relaxation_time_by_axis_1e18_per_ohm_m_s": {"a": {"300 K": [73, 73, 71, 47], "600 K": [71, 71, 69, 48], "900 K": [69, 69, 67, 50]}, "c": {"300 K": [670, 670, 660, 600], "600 K": [650, 650, 650, 600], "900 K": [640, 640, 630, 590]}}, "undoped_seebeck_coefficient_microvolt_per_K": {"300 K": 6, "600 K": 12, "900 K": 19}, "undoped_seebeck_coefficient_with_scattering_by_density_of_states_microvolt_per_K": {"300 K": -5, "600 K": 0, "900 K": 9}, "undoped_seebeck_coefficient_by_axis_microvolt_per_K": {"a": {"300 K": 19, "600 K": 39, "900 K": 53}, "c": {"300 K": 3, "600 K": 6, "900 K": 11}}, "undoped_conductivity_over_relaxation_time_1e18_per_ohm_m_s": {"300 K": 270, "600 K": 260, "900 K": 260}, "undoped_conductivity_over_relaxation_time_by_axis_1e18_per_ohm_m_s": {"a": {"300 K": 73, "600 K": 71, "900 K": 69}, "c": {"300 K": 670, "600 K": 650, "900 K": 640}}, "undoped_carriers_of_each_sign_per_cm3": {"300 K": 1.8e+21, "600 K": 1.8e+21, "900 K": 1.9e+21}, "fermi_level_above_the_conduction_band_bottom_eV": {"300 K": [0.71, 0.71, 0.72, 0.83], "600 K": [0.72, 0.72, 0.73, 0.83], "900 K": [0.72, 0.72, 0.73, 0.83]}, "conductivity_mass_in_electron_masses": {"300 K": [0.25, 0.25, 0.26, 0.31], "600 K": [0.26, 0.26, 0.27, 0.32], "900 K": [0.27, 0.27, 0.28, 0.33]}, "seebeck_mass_in_electron_masses": {"300 K": [null, null, null, null], "600 K": [null, null, null, null], "900 K": [null, null, null, null]}, "overlap_of_these_bands_eV": 1.12}, "ground_state": {"method": "r²SCAN", "program": "dft", "energy_above_hull_meV_per_atom": 89, "magnetic_order": "none"}, "notes_on_the_results": {"notes": ["The bands are r²SCAN's, corrected by a fit to HSE06's own levels at 46 k-points. Near the edges the fit misses a point that is left out of it by about 19 meV, on average.", "The bands have an overlap of 1.12 eV, against an overlap of 1.05 eV in r²SCAN with spin–orbit coupling. A narrow gap or an overlap can change much with the method, and these results with it. HSE06 was made self-consistent on a thin k-mesh, which can widen a narrow gap by about 0.05 eV. HSE06 places f bands only roughly, so these results would be unreliable if the narrow f bands of La lay near a band edge, which this calculation doesn't tell.", "Within 0.3 eV of their bottom, the conduction bands have minima at a point near k = (0.12, 0, 0.49) (2 valleys) and at H (2 valleys, shared by 2 bands, 0.07 eV higher). Here k is in the reciprocal axes of the conventional cell. Near the valence band's top the fit misses one of HSE06's own levels by 50 meV. Valleys with a barrier of under 15 meV between them count as one.", "BoltzTraP2 interpolated the bands from 609 k-points that symmetry leaves distinct, and misses further points in and around the overlap by about 10 meV.", "If the real crystal has a gap, even HSE06 may leave it too narrow or closed, since the structure was relaxed without one, which can move the bonds that set it.", "The undoped crystal's own electrons and holes change the coefficient by 10 μV/K or more up to 10²⁰ per cm³ at 300 K, up to 10²¹ at 600 K and up to 10²¹ at 900 K, and the second set's often at heavier doping and lower temperature too. Those values, of which some even have their sign reversed, hang on the overlap, and on giving electrons and holes the same relaxation time.", "The undoped values hang on the overlap, and the coefficient above all on the assumption that electrons and holes have the same relaxation time. At 300 K the two sets disagree even in its sign, so the bands alone don't settle it.", "No doping that was calculated gives the coefficient the carriers' own sign, so they have no power factor."]}, "run_times": {"this_property": ["r²SCAN+SOC single point with band energies, 13 runs (18 atoms, 175 k-points): from 20 s (bands at 4 k-points) to 83 s (bands at 83 k-points) on 16 vCPUs (AMD EPYC), summing to 12 min.", "Gaussian-process model of a hybrid's correction to the bands, 4 runs: 2 s each on 4 vCPUs (AMD EPYC), summing to 8 s.", "HSE06+SOC single point with band energies, 3 runs (18 atoms, 12 k-points, light settings): from 2.6 min (bands at 12 k-points) to 2.9 min (bands at 18 k-points) on 32 vCPUs (AMD EPYC), summing to 8.0 min.", "BoltzTraP2, band interpolation and Boltzmann transport (18 atoms, 21 bands, 609 irreducible k-points): 20 s on 4 vCPUs (AMD EPYC).", "BoltzTraP2, band interpolation and search for valleys (18 atoms, 21 bands, 609 irreducible k-points): 13 s on 4 vCPUs (AMD EPYC).", "Together these used 7.5 vCPU-hours."]}}